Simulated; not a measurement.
{"material": "Fm-3m Al(111) on R-3m As(0001)", "family": "joints between two conductors", "design": {"substrate": "As", "film": "Al", "fit": 1}, "method": "One abrupt interface between two stoichiometric slabs in vacuum, at 0 K, with the film strained to the substrate. Indices are on the axes of each space group's standard setting. Each crystal was relaxed beforehand in r²SCAN+rVV10 in VASP. The learned potential PET-MAD ranked its faces and endings, and with D3 chose the arrangement, and but for magnetic metals and some other magnets set the film's thinning and inner displacements and each slab's far face, which DFT holds as they are. r²SCAN+rVV10 in our DFT code (PAW, 480 eV, dipole correction) relaxed up to 6 Å on each side of the interface, and the same atoms of each slab alone, for up to three pairs of endings. The values are those of the pair with the highest work of separation less the cost of its two cuts, which is the potential's less what the bare slabs gain in DFT.", "check_against_measurements": {"summary": "The works were compared with published values for 30 pairs. The 6 pairs of solid elements, whose values rest on estimated surface energies, were 0.27 J/m² off (root mean square), but the 24 of a metal on a carbide, nitride or boride, mostly measured as liquid drops and then raised by 28% (the median by which the solid metals' calculated surface energies exceed their liquids' measured surface tensions), were 1.3 J/m² too high on average, and their differences hardly beat predicting none (1.15 against 1.26 J/m²). The work functions of 41 faces, nearly all of elements, were 0.31 eV off, and 0.11 eV too low on average. Works between other compounds, and the distance, are unchecked. About a fifth of the library was added after this comparison: most of its magnets, ordered alloys and semimetals, every crystal of over 24 atoms, and those with Pr, Nd or a noble gas.", "properties": {"work of separation": {"bar": "missed, with an error in a change of 1.18 J/m², against a bar of 0.45 and 1.44 for predicting no change", "least_change_taken_as_resolved": "1.45 J/m²"}, "contact potential": {"bar": "missed, with an error in a change of 0.41 eV, against a bar of 0.30 and 0.82 for predicting no change", "least_change_taken_as_resolved": "0.45 eV"}}}, "warnings": ["Nothing tests how far the two crystals would react in time, or whether this interface could be grown. Other faces, endings or oxygen contents can give very different values."], "caution": "Some of these results are doubtful; see the notes after them.", "substrate": {"formula": "As", "space_group": "R-3m", "lattice_lengths_A": [3.765, 3.765, 10.711], "face": "(0001)", "cells_in_the_ending": 1, "outer_planes_before_relaxing": "As, As at 1.3 Å", "bare_work_function_eV": 4.43}, "film": {"formula": "Al", "space_group": "Fm-3m", "lattice_lengths_A": [3.978, 3.978, 3.978], "face": "(111)", "cells_in_the_ending": 1, "outer_planes_before_relaxing": "Al, Al at 2.3 Å", "note": "The lattice lengths are the unstrained crystal's, and the bare levels the strained film's.", "bare_work_function_eV": 4.14}, "fit": "16 cells of Al(111) on 9 of As(0001), with [01-1] along [1-210], in 110.5 Å² and 168 atoms; the film is strained by +0.4% and +0.4% in the plane and −0.2% along its normal", "values": {"work_of_separation_J_per_m2": 0.67, "shortest_distance_across_A": 2.65, "contact_potential_eV": -0.29}, "standard_errors": {}, "definitions": {"work_of_separation_J_per_m2": "The energy to part the interface into two relaxed slabs, with the film still strained.", "shortest_distance_across_A": "The shortest distance between an atom of the substrate and one of the film.", "contact_potential_eV": "The film's work function less the substrate's, on the bare faces that join."}, "search": ["the learned potential PET-MAD, with D3's dispersion, relaxed 32 placings, and has a work of separation of 0.77 J/m² for this one", "As ends, before relaxing and in one cell of its face, in As, As at 1.3 Å"], "other_endings": [], "bonding": "shortest distance across 2.65 Å (Al–As, the film's atom first); contacts within 1.17 times their covalent radii and 0.7 Å of both atoms' shortest: Al–As 10.9 per nm² at 2.65–2.80 Å", "structure": {"cell_A": [[11.296, 0.0, 0.0], [-5.648, 9.783, 0.0], [0.0, 0.0, 40.32]], "symbols": "As As As As As As As As As As As As As As As As As As As As As As As As As As As As As As As As As As As As As As As As As As As As As As As As As As As As As As As As As As As As As As As As As As As As As As As As Al Al Al Al Al Al Al Al Al Al Al Al Al Al Al Al Al Al Al Al Al Al Al Al Al Al Al Al Al Al Al Al Al Al Al Al Al Al Al Al Al Al Al Al Al Al Al Al Al Al Al Al Al Al Al Al Al Al Al Al Al Al Al Al Al Al Al Al Al Al Al Al Al Al Al Al Al Al Al Al Al Al Al Al Al Al Al Al Al Al Al Al Al Al Al Al", "substrate_atoms": 72, "positions_from_the_learned_potential_A": [[3.77, 0.0, 7.16], [1.89, 1.09, 8.45], [0.0, 2.17, 10.75], [3.77, 0.0, 12.03], [1.88, 1.09, 14.32], [0.01, 2.17, 15.62], [3.7, 0.03, 17.91], [1.89, 1.08, 19.61], [1.89, 3.26, 7.16], [0.0, 4.35, 8.45], [-1.88, 5.44, 10.75], [1.88, 3.26, 12.03], [-0.0, 4.35, 14.32], [-1.88, 5.44, 15.62], [1.88, 3.2, 17.9], [-0.06, 4.35, 19.02], [0.0, 6.52, 7.16], [-1.88, 7.61, 8.45], [-3.76, 8.7, 10.75], [-0.0, 6.52, 12.03], [-1.88, 7.61, 14.32], [-3.76, 8.7, 15.62], [-0.0, 6.53, 17.77], [-1.91, 7.57, 19.03], [7.54, 0.0, 7.16], [5.65, 1.09, 8.45], [3.77, 2.17, 10.75], [7.53, 0.0, 12.03], [5.65, 1.09, 14.32], [3.76, 2.16, 15.62], [1.88, 9.78, 17.8], [5.67, 1.13, 19.05], [5.65, 3.26, 7.16], [3.77, 4.35, 8.45], [1.88, 5.44, 10.75], [5.65, 3.26, 12.03], [3.77, 4.35, 14.32], [1.88, 5.41, 15.63], [5.63, 3.26, 17.65], [3.81, 4.34, 19.05], [3.77, 6.52, 7.16], [1.89, 7.61, 8.45], [0.0, 8.7, 10.75], [3.77, 6.52, 12.03], [1.88, 7.61, 14.32], [-0.02, 8.71, 15.63], [3.75, 6.53, 17.8], [1.86, 7.61, 19.21], [0.0, 0.0, 7.16], [9.42, 1.09, 8.45], [7.53, 2.17, 10.75], [11.3, 0.0, 12.03], [9.41, 1.09, 14.32], [7.53, 2.16, 15.62], [0.07, 0.03, 17.92], [9.39, 1.13, 19.04], [-1.88, 3.26, 7.16], [7.53, 4.35, 8.45], [5.65, 5.44, 10.75], [9.41, 3.26, 12.03], [7.53, 4.35, 14.32], [5.64, 5.44, 15.62], [-1.88, 3.25, 17.64], [7.53, 4.35, 18.89], [-3.76, 6.52, 7.16], [5.65, 7.61, 8.45], [3.77, 8.7, 10.75], [7.53, 6.52, 12.03], [5.65, 7.61, 14.32], [3.78, 8.71, 15.63], [7.52, 6.54, 17.64], [5.67, 7.56, 19.05], [0.51, 8.44, 33.16], [6.16, 0.29, 30.85], [-0.91, 9.26, 28.56], [0.51, 8.44, 26.27], [6.15, 0.31, 23.99], [-0.87, 9.23, 21.74], [7.57, 1.1, 33.16], [7.57, 2.74, 30.85], [6.15, 1.92, 28.56], [7.57, 1.11, 26.27], [7.57, 2.74, 23.95], [6.17, 1.91, 21.59], [8.98, 3.55, 33.16], [-2.31, 5.18, 30.85], [7.57, 4.37, 28.56], [8.98, 3.55, 26.27], [-2.32, 5.18, 23.95], [7.56, 4.36, 21.52], [-0.9, 5.99, 33.16], [-0.9, 7.63, 30.85], [-2.32, 6.81, 28.56], [-0.91, 6.0, 26.27], [-0.92, 7.62, 23.99], [-2.31, 6.8, 21.58], [3.34, 8.44, 33.16], [8.98, 0.29, 30.85], [1.92, 9.26, 28.56], [3.33, 8.44, 26.27], [8.98, 0.31, 23.99], [1.92, 9.24, 21.75], [10.4, 1.1, 33.16], [-0.9, 2.74, 30.85], [8.98, 1.92, 28.56], [10.39, 1.11, 26.27], [-0.93, 2.75, 23.98], [8.96, 1.91, 21.59], [0.51, 3.55, 33.16], [0.51, 5.18, 30.85], [-0.91, 4.37, 28.56], [0.51, 3.55, 26.27], [0.49, 5.17, 23.99], [-0.91, 4.38, 21.58], [1.92, 5.99, 33.16], [1.92, 7.63, 30.85], [0.51, 6.81, 28.56], [1.92, 6.0, 26.27], [1.92, 7.63, 24.01], [0.5, 6.81, 21.74], [6.16, 8.44, 33.16], [0.51, 0.29, 30.85], [4.74, 9.26, 28.56], [6.15, 8.44, 26.27], [0.51, 0.29, 23.99], [4.7, 9.23, 21.75], [1.92, 1.1, 33.16], [1.92, 2.74, 30.85], [0.51, 1.92, 28.56], [1.92, 1.11, 26.27], [1.92, 2.73, 23.98], [0.44, 1.95, 21.72], [3.34, 3.55, 33.16], [3.33, 5.18, 30.85], [1.92, 4.37, 28.56], [3.33, 3.55, 26.27], [3.35, 5.17, 24.0], [1.91, 4.4, 21.75], [4.75, 5.99, 33.16], [4.75, 7.63, 30.85], [3.33, 6.81, 28.56], [4.74, 6.0, 26.27], [4.76, 7.62, 24.0], [3.33, 6.81, 21.76], [-2.31, 8.44, 33.16], [3.33, 0.29, 30.85], [-3.73, 9.26, 28.56], [-2.32, 8.44, 26.27], [3.33, 0.29, 23.98], [-3.74, 9.19, 21.71], [4.75, 1.1, 33.16], [4.75, 2.74, 30.85], [3.33, 1.92, 28.56], [4.74, 1.11, 26.27], [4.76, 2.75, 23.98], [3.38, 1.94, 21.71], [6.16, 3.55, 33.16], [6.16, 5.18, 30.85], [4.74, 4.37, 28.56], [6.15, 3.55, 26.27], [6.16, 5.18, 23.95], [4.74, 4.38, 21.6], [7.57, 5.99, 33.16], [-3.73, 7.63, 30.85], [6.15, 6.81, 28.56], [7.57, 6.0, 26.27], [-3.73, 7.6, 23.98], [6.14, 6.79, 21.59]], "relaxed_positions_A": [[3.77, 0.0, 7.16], [1.89, 1.09, 8.45], [0.0, 2.17, 10.75], [3.77, 0.0, 12.03], [1.88, 1.09, 14.32], [0.0, 2.17, 15.6], [3.7, 0.04, 17.99], [1.89, 1.09, 19.66], [1.89, 3.26, 7.16], [0.0, 4.35, 8.45], [-1.88, 5.44, 10.75], [1.88, 3.26, 12.03], [0.0, 4.35, 14.32], [-1.87, 5.44, 15.62], [1.88, 3.2, 17.96], [-0.05, 4.36, 19.09], [0.0, 6.52, 7.16], [-1.88, 7.61, 8.45], [-3.76, 8.7, 10.75], [0.0, 6.52, 12.03], [-1.88, 7.61, 14.32], [-3.77, 8.7, 15.6], [0.03, 6.55, 17.88], [-1.91, 7.56, 19.1], [7.54, 0.0, 7.16], [5.65, 1.09, 8.45], [3.77, 2.17, 10.75], [7.53, 0.0, 12.03], [5.65, 1.09, 14.32], [3.76, 2.17, 15.6], [1.88, 9.75, 17.9], [5.68, 1.13, 19.12], [5.65, 3.26, 7.16], [3.77, 4.35, 8.45], [1.88, 5.44, 10.75], [5.65, 3.26, 12.03], [3.77, 4.35, 14.32], [1.88, 5.42, 15.62], [5.62, 3.26, 17.72], [3.8, 4.37, 19.11], [3.77, 6.52, 7.16], [1.89, 7.61, 8.45], [0.0, 8.7, 10.75], [3.77, 6.52, 12.03], [1.88, 7.61, 14.32], [-0.01, 8.7, 15.62], [3.73, 6.54, 17.87], [1.89, 7.61, 19.49], [0.0, 0.0, 7.16], [9.42, 1.09, 8.45], [7.53, 2.17, 10.75], [11.3, 0.0, 12.03], [9.41, 1.09, 14.32], [7.53, 2.16, 15.62], [0.06, 0.04, 17.96], [9.38, 1.13, 19.1], [-1.88, 3.26, 7.16], [7.53, 4.35, 8.45], [5.65, 5.44, 10.75], [9.41, 3.26, 12.03], [7.53, 4.35, 14.32], [5.63, 5.44, 15.62], [-1.87, 3.25, 17.71], [7.53, 4.35, 18.95], [-3.76, 6.52, 7.16], [5.65, 7.61, 8.45], [3.77, 8.7, 10.75], [7.53, 6.52, 12.03], [5.65, 7.61, 14.32], [3.78, 8.71, 15.62], [7.52, 6.55, 17.71], [5.66, 7.57, 19.1], [0.48, 8.44, 33.26], [6.12, 0.3, 30.95], [-0.94, 9.26, 28.66], [0.47, 8.45, 26.37], [6.14, 0.3, 24.07], [-0.92, 9.25, 21.8], [7.54, 1.11, 33.26], [7.54, 2.74, 30.95], [6.12, 1.93, 28.66], [7.53, 1.11, 26.37], [7.55, 2.75, 24.03], [6.15, 1.91, 21.67], [8.95, 3.55, 33.26], [-2.35, 5.19, 30.95], [7.53, 4.37, 28.66], [8.94, 3.56, 26.37], [-2.35, 5.17, 24.03], [7.56, 4.36, 21.6], [-0.93, 6.0, 33.26], [-0.94, 7.63, 30.95], [-2.35, 6.82, 28.66], [-0.94, 6.0, 26.37], [-0.94, 7.62, 24.07], [-2.32, 6.79, 21.66], [3.3, 8.44, 33.26], [8.95, 0.3, 30.95], [1.88, 9.26, 28.66], [3.29, 8.45, 26.37], [8.96, 0.3, 24.07], [1.9, 9.28, 21.76], [10.36, 1.11, 33.26], [-0.94, 2.74, 30.95], [8.94, 1.93, 28.66], [10.35, 1.11, 26.37], [-0.94, 2.74, 24.06], [8.96, 1.91, 21.66], [0.48, 3.55, 33.26], [0.48, 5.19, 30.95], [-0.94, 4.37, 28.66], [0.47, 3.56, 26.37], [0.47, 5.17, 24.07], [-0.92, 4.37, 21.65], [1.89, 6.0, 33.26], [1.89, 7.63, 30.95], [0.47, 6.82, 28.66], [1.88, 6.0, 26.37], [1.9, 7.62, 24.05], [0.47, 6.79, 21.76], [6.13, 8.44, 33.26], [0.48, 0.3, 30.95], [4.71, 9.26, 28.66], [6.12, 8.45, 26.37], [0.49, 0.29, 24.07], [4.72, 9.26, 21.79], [1.89, 1.11, 33.26], [1.89, 2.74, 30.95], [0.47, 1.93, 28.66], [1.88, 1.11, 26.37], [1.9, 2.73, 24.07], [0.44, 1.94, 21.77], [3.3, 3.55, 33.26], [3.3, 5.19, 30.95], [1.88, 4.37, 28.66], [3.29, 3.56, 26.37], [3.32, 5.17, 24.07], [1.9, 4.36, 21.79], [4.71, 6.0, 33.26], [4.71, 7.63, 30.95], [3.29, 6.82, 28.66], [4.71, 6.0, 26.37], [4.73, 7.62, 24.07], [3.33, 6.8, 21.74], [-2.35, 8.44, 33.26], [3.3, 0.3, 30.95], [-3.77, 9.26, 28.66], [-2.35, 8.45, 26.37], [3.3, 0.29, 24.07], [-3.74, 9.2, 21.77], [4.71, 1.11, 33.26], [4.71, 2.74, 30.95], [3.29, 1.93, 28.66], [4.71, 1.11, 26.37], [4.74, 2.74, 24.06], [3.35, 1.93, 21.77], [6.13, 3.55, 33.26], [6.12, 5.19, 30.95], [4.71, 4.37, 28.66], [6.12, 3.56, 26.37], [6.14, 5.17, 24.04], [4.73, 4.37, 21.66], [7.54, 6.0, 33.26], [-3.76, 7.63, 30.95], [6.12, 6.82, 28.66], [7.53, 6.0, 26.37], [-3.75, 7.6, 24.06], [6.14, 6.8, 21.66]], "largest_force_eV_per_A": 0.039}, "notes_on_the_results": {"warnings": ["As has few states at its Fermi level, which its faces, strain or doping can therefore move, and it's calculated without spin–orbit coupling."]}, "run_times": ["structure search with the learned potential PET-MAD and D3 (168 atoms): 299 s on 16 vCPUs (AMD EPYC).", "r²SCAN+rVV10 relaxation of a slab in our DFT code, 3 runs (72 to 168 atoms): 24 to 409 s each on 16 vCPUs (AMD EPYC).", "r²SCAN+rVV10 single point of a slab in our DFT code (168 atoms): 254 s on 60 vCPUs (AMD EPYC).", "r²SCAN+rVV10 single point of a slab in our DFT code, 2 runs (72 to 96 atoms): 75 to 151 s each on 16 vCPUs (AMD EPYC, Intel Xeon)."]}